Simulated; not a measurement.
{"formula": "SrMgF4", "space_group": "P2_1", "property": "an insulator's band gap by Slater's half-occupation idea, a semilocal stand-in for GW", "method": {"name": "the DFT-1/2 method, starting from the crystal as relaxed in r²SCAN", "program": "VASP 6.6.1; Quantum ESPRESSO 7.5 for the free atoms' tabulated potentials", "run_in": "PBEsol-1/2", "in_general": "Ferreira, Marques and Teles's method (2008) adds to PBEsol the change in an atom's potential on losing half an electron, cut off to give the widest gap. It is self-consistent, without spin–orbit coupling. Against Tran and Blaha's measured gaps (2017), ours average 0.3 eV too wide for 32 semiconductors (at worst 1.0), and too narrow for five wide-gap oxides (0.5), seven wide-gap halides (1.0), and copper(I) oxide and halides (0.9). Quantum ESPRESSO's atomic code gives that change in the potential, and VASP the levels. Our own scripts trim the change, add it to the PAW data, choose the shells and radii, and find the band edges.", "caveats": ["Its base functional and its rule for d shells were kept here partly because the alternatives overshot measured gaps further, and this crystal may have been among those compared."]}, "structure": {"cell": {"a": 7.473, "b": 16.888, "c": 7.801, "beta": 105}, "sites": [["Sr", "2a", 0.1576, 0, 0.1632], ["Sr", "2a", 0.1521, 0.67, 0.6604], ["Sr", "2a", 0.1681, 0.3349, 0.6652], ["Sr", "2a", 0.1821, 0.6799, 0.1679], ["Sr", "2a", 0.2151, 0.0187, 0.683], ["Sr", "2a", 0.2318, 0.3542, 0.1828], ["Mg", "2a", 0.3263, 0.8596, 0.4563], ["Mg", "2a", 0.3262, 0.8571, 0.9559], ["Mg", "2a", 0.3319, 0.1936, 0.9598], ["Mg", "2a", 0.3387, 0.1927, 0.4557], ["Mg", "2a", 0.3383, 0.5245, 0.4621], ["Mg", "2a", 0.3428, 0.5251, 0.9584], ["F", "2a", 0.0892, 0.9198, 0.8712], ["F", "2a", 0.0958, 0.5839, 0.3864], ["F", "2a", 0.0984, 0.9248, 0.4287], ["F", "2a", 0.1006, 0.2591, 0.9276], ["F", "2a", 0.113, 0.2598, 0.3744], ["F", "2a", 0.1118, 0.5888, 0.9134], ["F", "2a", 0.16, 0.7656, 0.4276], ["F", "2a", 0.171, 0.1002, 0.4007], ["F", "2a", 0.172, 0.4334, 0.9029], ["F", "2a", 0.177, 0.0989, 0.9388], ["F", "2a", 0.2124, 0.4256, 0.446], ["F", "2a", 0.2091, 0.756, 0.9098], ["F", "2a", 0.275, 0.1906, 0.6921], ["F", "2a", 0.2763, 0.859, 0.1942], ["F", "2a", 0.3372, 0.5467, 0.7099], ["F", "2a", 0.3495, 0.507, 0.2118], ["F", "2a", 0.3821, 0.8705, 0.7192], ["F", "2a", 0.3841, 0.2072, 0.2193], ["F", "2a", 0.4206, 0.9723, 0.4557], ["F", "2a", 0.4237, 0.9681, 0.0051], ["F", "2a", 0.4312, 0.3054, 0.9497], ["F", "2a", 0.4344, 0.634, 0.4464], ["F", "2a", 0.4515, 0.2982, 0.5249], ["F", "2a", 0.4521, 0.63, 0.0381]], "relaxed_in": "r²SCAN", "starting_structure": "a measured one from the Crystallography Open Database"}, "values": {"band_gap_in_PBEsol-1/2_in_eV": 10.51, "excess_of_the_least_direct_gap_over_the_band_gap_in_PBEsol-1/2_in_eV": 0}, "notes_on_the_results": {"notes": ["Band gap in PBEsol-1/2, by VASP, on the structure that r²SCAN gave: 10.51 eV, direct, at Γ.", "In plain PBEsol, the valence top's projection on the atoms' orbitals is 99% F p. Half an electron was taken from F 2p.", "The radius was scanned on a coarser k-mesh, where plain PBEsol gives a gap of 6.75 eV. With F 2p's potential cut off at 1.17, 1.37 and 1.61 Å, the gap is 10.22, 10.51 and 10.15 eV, so 1.36 Å was taken, at the peak of a curve through those.", "With the correction, the projection is 100% F p at the valence top, and 68% Sr s, 18% F s and 11% Mg s at the conduction bottom.", "Band gap in r²SCAN itself, by our DFT code in the ground state: 7.72 eV, direct, at Γ."]}, "run_times": {"this_calculation": ["VASP, PBEsol-1/2 ground state and band-edge search, with the coarser runs that choose the correction (72 atoms, 12 k-points): 1.8 h on 60 vCPUs (AMD EPYC)."]}}